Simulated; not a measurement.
{"formula": "CsTlGeS3", "space_group": "P-1", "property": "Bader charges", "method": {"name": "r²SCAN+rVV10, with Bader's analysis of the density", "program": "our DFT code", "known_error": "In our tests on over 100 crystals, our DFT code's and VASP's mean charges of an element differed by 0.01 e in the median, and by about 0.3 e at most, in perchlorates, where our DFT code's match a calculation with all the electrons."}, "notes": ["Sites are numbered by element in the order of the structure's list, and are given only where an element's atoms differ by 0.05 e or more.", "A Bader charge is not an oxidation state: in a salt it's usually smaller, and in an alloy it also counts how the atoms share the space.", "Our own script averages the atoms' charges, and gives any maximum of the density on a bond between two like atoms of a non-metal or metalloid to those atoms.", "The values leave out spin–orbit coupling.", "The remaining notes are on the crystal's structure and ground state.", "The gap in r²SCAN+rVV10 is typically 20 to 30% too narrow, by our tests."], "values": {"mean_charges_e": {"Cs": 0.83, "Tl": 0.61, "Ge": 1.4, "S": -0.94}, "charges_of_unlike_sites_e": {"S1": -0.95, "S2": -0.9, "S3": -0.98}, "mean_basin_volumes_Å3": {"Cs": 37.4, "Tl": 32.5, "Ge": 13.0, "S": 32.5}}, "structure": {"cell": {"a": 6.928, "b": 7.312, "c": 8.584, "alpha": 75.31, "beta": 66.42, "gamma": 65.48}, "sites": [["Cs", "2i", 0.2199, 0.4214, 0.1721], ["Tl", "2i", 0.4098, 0.8108, 0.382], ["Ge", "2i", 0.1223, 0.9522, 0.8098], ["S", "2i", 0.1508, 0.1753, 0.5889], ["S", "2i", 0.2404, 0.9887, 0.0102], ["S", "2i", 0.2896, 0.643, 0.743]], "relaxed_in": "r²SCAN+rVV10", "starting_structure": "a calculated one from the Open Quantum Materials Database"}, "ground_state": {"method": "r²SCAN+rVV10", "program": "our DFT code", "energy_above_hull_meV_per_atom": 0, "magnetic_order": "none"}, "run_times": {"this_property": ["Our DFT code, r²SCAN+rVV10 single point with Bader charges (12 atoms, 120 k-points): 22 s on 16 vCPUs (Intel Xeon)."]}}